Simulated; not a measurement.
{"formula": "C9H9NNaO7PS", "space_group": "P-1", "property": "orbital make-up of the electronic states", "method": {"name": "r²SCAN+rVV10, with Löwdin's projections of the states", "program": "our DFT code", "known_error": "In our tests on 61 crystals, our DFT code and VASP agreed within 0.05 eV on a centre and 1 point on a share nine times in ten, but another choice of orbitals often changes a share by 10 to 60% of itself, and typically moves a centre by 0.1 eV, or by 0.3 for an early metal's d and 0.7 for a metal's p."}, "notes": ["Our DFT code projects the states on free atoms' orbitals, made orthogonal by Löwdin's method, and our own script averages over energy, so counts and shares are approximate.", "A shell's centre is the mean energy of the middle 80% of its filled states, over all its element's atoms, and its marks are the means around their 10% and 90% points. Its count includes its share of the bonds, so a formally empty shell has one too.", "Energies are from the valence-band top, and states are counted down to −12 eV. A shell may have gaps between its marks, so its centre is a mean and needn't be a level. Weight in a distant band can pull a mark far out, and the centre too.", "The shares of the highest filled and the lowest empty state are means over any states that are degenerate with them. Those within 0.3 eV can differ, since a flatter band nearby can outweigh that state.", "The rest of the states lies in shells that aren't named, such as most elements' outer s, or in no orbital, as between the atoms. Most metals' empty p shells aren't projected on, so their neighbours' counts and shares take in part of that weight.", "The remaining notes are on the crystal's structure and ground state.", "The gap in r²SCAN+rVV10 is typically 20 to 30% too narrow, by our tests."], "caution": "Some of these results are doubtful; see the notes after them.", "structure": {"cell": {"a": 6.206, "b": 8.836, "c": 11.626, "alpha": 98.76, "beta": 94.27, "gamma": 103.57}, "sites": [["Na", "2i", 0.2394, 0.2773, 0.2183], ["C", "2i", 0.0188, 0.6852, 0.5605], ["C", "2i", 0.0124, 0.9478, 0.3313], ["C", "2i", 0.0613, 0.2481, 0.5405], ["C", "2i", 0.0825, 0.8738, 0.4225], ["C", "2i", 0.2003, 0.1416, 0.9352], ["C", "2i", 0.2881, 0.0691, 0.8258], ["C", "2i", 0.2836, 0.3064, 0.5925], ["C", "2i", 0.3485, 0.2412, 0.6849], ["C", "2i", 0.459, 0.8803, 0.1652], ["P", "2i", 0.2189, 0.5823, 0.8494], ["O", "2i", 0.0483, 0.2176, 0.9147], ["O", "2i", 0.0629, 0.6827, 0.8912], ["O", "2i", 0.1067, 0.4048, 0.3888], ["O", "2i", 0.1276, 0.0627, 0.2959], ["O", "2i", 0.2353, 0.7353, 0.5891], ["O", "2i", 0.2728, 0.1263, 0.032], ["O", "2i", 0.385, 0.6489, 0.77], ["N", "2i", 0.206, 0.1179, 0.7201], ["H", "2i", -0.0032, 0.2594, 0.9933], ["H", "2i", 0.0897, 0.4331, 0.7934], ["H", "2i", 0.2311, 0.9407, 0.8183], ["H", "2i", 0.2525, 0.9197, 0.4632], ["H", "2i", 0.2858, 0.6925, 0.6607], ["H", "2i", 0.3375, 0.5512, 0.9482], ["H", "2i", 0.398, 0.4007, 0.5626], ["H", "2i", 0.3846, 0.8585, 0.0747], ["H", "2i", 0.39, 0.9672, 0.2168], ["S", "2i", 0.3974, 0.6981, 0.2265]], "relaxed_in": "r²SCAN+rVV10", "starting_structure": "a measured one from the Crystallography Open Database"}, "values": {"filled_shells": {"C 2p": {"electrons_per_atom": 2.3, "centre_eV": -6.0, "lower_mark_eV": -9.4, "upper_mark_eV": -2.3}, "P 3p": {"electrons_per_atom": 1.9, "centre_eV": -6.41, "lower_mark_eV": -9.1, "upper_mark_eV": -4.5}, "O 2p": {"electrons_per_atom": 4.7, "centre_eV": -4.26, "lower_mark_eV": -8.1, "upper_mark_eV": -1.8}, "N 2p": {"electrons_per_atom": 3.2, "centre_eV": -6.77, "lower_mark_eV": -11.5, "upper_mark_eV": -1.7}, "H 1s": {"electrons_per_atom": 0.7, "centre_eV": -6.28, "lower_mark_eV": -10.4, "upper_mark_eV": -2.5}, "S 3p": {"electrons_per_atom": 3.9, "centre_eV": -3.52, "lower_mark_eV": -6.7, "upper_mark_eV": -0.7}}, "shares_within_0.3_eV_of_the_valence_band_top_percent": {"C 2p": 54, "S 3p": 28, "O 2p": 13, "N 2p": 2, "H 1s": 1, "the rest": 1}, "shares_within_0.3_eV_of_the_conduction_band_bottom_percent": {"C 2p": 65, "O 2p": 16, "N 2p": 11, "S 3p": 3, "H 1s": 1, "the rest": 4}, "shares_of_the_highest_filled_state_percent": {"C 2p": 53, "S 3p": 31, "O 2p": 12, "H 1s": 1, "N 2p": 1, "the rest": 1}, "shares_of_the_lowest_empty_state_percent": {"C 2p": 66, "O 2p": 15, "N 2p": 12, "S 3p": 2, "H 1s": 1, "the rest": 4}}, "ground_state": {"method": "r²SCAN+rVV10", "program": "our DFT code", "energy_above_hull_meV_per_atom": 240, "magnetic_order": "none"}, "notes_on_the_results": {"notes": ["What a shell has below the lowest energy that is counted, as in the 2s bands of N, O and F, is left out, so its count can be short. That limit may run through a band here, so the marks and centres of N 2p and H 1s may depend on it."]}, "run_times": {"this_property": ["Our DFT code, r²SCAN+rVV10 single point with density of states (58 atoms, 45 k-points, 350-point k-mesh for the density of states): 3.3 min on 16 vCPUs (AMD EPYC)."]}}